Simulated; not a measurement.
{"formula": "Y4CNS2", "space_group": "P-3m1", "property": "relaxed structure and formation energy", "method": {"name": "r²SCAN", "program": "dft", "known_error": "On compounds other than oxides and halides in our tests, it missed measured formation enthalpies by 0.06 eV per atom and volumes by 1.6% on average. Its competing phases and elements may have used any of our builds. Put on one zero, their energies agreed within 0.13 meV per atom in nine of ten, but about one magnetic run in fifty ended in another state."}, "notes": ["A learned potential took the relaxation's first steps, and DFT finished it. No distortion of lower symmetry was looked for, except any that an order of spins or orbitals brings, so the crystal may be unstable against one.", "The hull is built from a list of measured and predicted phases of these elements, in the same method. Most of those were relaxed by a learned potential and then loosely by DFT, which in a few left the potential's cell as it was.", "In our tests the cohesive energies of 22 transition metals missed by 0.4 eV per atom on average, and a compound carries its elements' errors in proportion.", "The states at the Fermi level are averaged over about 0.1 eV.", "A label such as Y1 counts that element's sites, in the structure's order.", "The formation energy is relative to hcp Y (ferromagnetic in r²SCAN, unlike the real metal; the moments lower that metal by about 40 meV per Y atom), graphite, N₂ molecules and orthorhombic S₈.", "Our list of phases has no other structure of this formula, so none was compared."], "structure": {"cell": {"a": 3.662, "c": 12.767}, "sites": [["Y", "2d", "1/3", "2/3", 0.1045], ["Y", "2d", "1/3", "2/3", 0.3977], ["C", "1a", 0, 0, 0], ["N", "1b", 0, 0, 0.5], ["S", "2d", "1/3", "2/3", 0.7442]], "relaxed_in": "r²SCAN", "before_relaxation": {"source": "a calculated one from the Open Quantum Materials Database", "space_group": "P-3m1", "cell": {"a": 3.66, "c": 12.806}, "sites": [["Y", "2d", "1/3", "2/3", 0.1041], ["Y", "2d", "1/3", "2/3", 0.3971], ["C", "1a", 0, 0, 0], ["N", "1b", 0, 0, 0.5], ["S", "2d", "1/3", "2/3", 0.7451]]}}, "values": {"formation_energy_eV_per_atom": -1.802, "energy_above_hull_meV_per_atom": 60, "cohesive_energy_eV_per_atom": 6.15, "band_gap_eV": 0.0, "states_at_fermi_level_per_eV_per_atom": 0.25, "unenhanced_sommerfeld_coefficient_mJ_per_K2_per_mol_of_atoms": 0.59, "density_g_per_cm3": 4.99, "volume_Å3_per_atom": 18.53, "magnetic_order": "none", "dimensions_of_bonding": 3, "is_polar": false, "nearest_neighbours_Å": {"Y–N": 2.48, "Y–C": 2.5, "Y–S": 2.78}, "neighbours": {"Y1": "3 C at 2.50 Å, 3 S at 2.86 Å and 10 Y (3 at 3.40, 6 at 3.66 and 1 at 3.74 Å) [YC₃S₃ octahedron, angles 79 to 94°]", "Y2": "3 N at 2.48 Å, 3 S at 2.78 Å and 10 Y (3 at 3.36, 6 at 3.66 and 1 at 3.74 Å) [YN₃S₃ octahedron, angles 82 to 95°]", "C": "6 Y at 2.50 Å", "N": "6 Y at 2.48 Å", "S": "6 Y (3 at 2.78 and 3 at 2.86 Å)"}, "lowest_mixture_of_other_formulas": [{"formula": "Y3CS2", "space_group": "C2/m", "share_of_atoms": 0.75, "formation_energy_eV_per_atom": -1.829, "structure_is_by_analogy": true}, {"formula": "YN", "space_group": "Fm-3m", "share_of_atoms": 0.25, "formation_energy_eV_per_atom": -1.959, "structure_is_from": "the Materials Project"}], "energy_above_that_mixture_meV_per_atom": 60}, "notes_on_the_results": {"notes": ["Through its 3 C and 3 S, Y1 shares a face with 1 Y, edges with 9 Y, and corners with 9 Y (Y–C/S–Y 136 to 180°). Through its 3 N and 3 S, Y2 shares a face with 1 Y, edges with 9 Y, and corners with 9 Y (Y–N/S–Y 136 to 180°).", "No lower state came from starting with parallel spins."]}, "run_times": {"relaxation_and_ground_state": ["The learned potential PET-MAD, first guess at the structure, which DFT may not use (8 atoms): 13 s on 4 vCPUs (AMD EPYC).", "r²SCAN single point, 5 runs (8 atoms): from 9 s (98 k-points, spin-polarised) to 24 s (225 k-points, spin-polarised, light settings) on 4 vCPUs (Intel Xeon), summing to 70 s.", "r²SCAN relaxation, 2 runs (8 atoms): 8 s (300 k-points, 6 steps) and 9 s (784 k-points, 4 steps) on 16 vCPUs (Intel Xeon).", "r²SCAN single point with band energies (8 atoms, 324 k-points, bands at 182 k-points): 8 s on 16 vCPUs (Intel Xeon).", "Together these used 12 vCPU-minutes."]}}